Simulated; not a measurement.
{"formula": "CaCd2", "space_group": "Imma", "property": "relaxed structure and formation energy", "method": {"name": "r²SCAN", "program": "dft", "known_error": "On alloys and other crystals with few anions or none in our tests, it missed measured formation enthalpies by 0.05 eV per atom and volumes by 1.5% on average. Its competing phases and elements may have used one too. Put on one zero, their energies agreed within 0.13 meV per atom in nine of ten, but about one magnetic run in fifty ended in another state."}, "notes": ["A learned potential took the relaxation's first steps, and DFT finished it. No distortion of lower symmetry was looked for, except any that an order of spins or orbitals brings, so the crystal may be unstable against one.", "The hull is built from a list of measured and predicted phases of these elements, in the same method. Most of those were relaxed by a learned potential and then loosely by DFT, which in a few left the potential's cell as it was.", "The states at the Fermi level are averaged over about 0.1 eV.", "The formation energy is relative to fcc Ca and hcp Cd."], "structure": {"cell": {"a": 4.934, "b": 7.565, "c": 8.39}, "sites": [["Ca", "4e", 0, 0.25, 0.0404], ["Cd", "8h", 0, 0.0473, 0.6649]], "relaxed_in": "r²SCAN", "before_relaxation": {"source": "a calculated one from the Materials Project", "space_group": "Imma", "cell": {"a": 4.938, "b": 7.578, "c": 8.396}, "sites": [["Ca", "4e", 0, 0.25, 0.0414], ["Cd", "8h", 0, 0.0479, 0.6646]]}}, "values": {"formation_energy_eV_per_atom": -0.371, "energy_above_hull_meV_per_atom": 0, "cohesive_energy_eV_per_atom": 1.78, "band_gap_eV": 0.0, "states_at_fermi_level_per_eV_per_atom": 0.56, "unenhanced_sommerfeld_coefficient_mJ_per_K2_per_mol_of_atoms": 1.32, "density_g_per_cm3": 5.62, "volume_Å3_per_atom": 26.1, "magnetic_order": "none", "dimensions_of_bonding": 3, "is_polar": false, "nearest_neighbours_Å": {"Cd–Cd": 2.85, "Ca–Cd": 3.34}, "neighbours": {"Ca": "12 Cd (2 at 3.34, 4 at 3.38 and 6 at 3.50 Å) and 2 Ca at 3.84 Å", "Cd": "4 Cd (2 at 2.85, 1 at 2.86 and 1 at 3.07 Å) and 6 Ca (1 at 3.34, 2 at 3.38 and 3 at 3.50 Å)"}, "lowest_mixture_of_other_formulas": [{"formula": "CaCd3", "space_group": "Pnma", "share_of_atoms": 0.667, "formation_energy_eV_per_atom": -0.308, "structure_is_by_analogy": true}, {"formula": "CaCd", "space_group": "Pm-3m", "share_of_atoms": 0.333, "formation_energy_eV_per_atom": -0.374, "structure_is_from": "the Materials Project"}], "energy_above_that_mixture_meV_per_atom": -41}, "notes_on_the_results": {"notes": ["Another structure of this formula, one from the Materials Project in space group P6_3/mmc, lies 1 meV per atom below the crystal, which counts as a tie, and its volume is about 5% smaller.", "The relaxed crystal is itself among the listed phases, one from the Materials Project, and the Materials Project or the COD lists a sample in its space group.", "No lower state came from starting with parallel or opposed spins."]}, "run_times": {"relaxation_and_ground_state": ["r²SCAN single point, 7 runs (6 atoms): from 8 s (256 k-points, light settings) to 23 s (256 k-points, spin-polarised, light settings) on 4 vCPUs (AMD EPYC), summing to 1.7 min.", "r²SCAN single point, 4 runs (12 atoms, 128 k-points, spin-polarised, light settings): 9 to 12 s each on 16 vCPUs, summing to 40 s.", "r²SCAN relaxation, 2 runs (6 atoms): 9 s (288 k-points, 4 steps) and 16 s (576 k-points, 5 steps) on 16 vCPUs (AMD EPYC).", "r²SCAN single point with band energies (6 atoms, 288 k-points, bands at 231 k-points): 12 s on 16 vCPUs (AMD EPYC).", "Together these used 27 vCPU-minutes."]}}